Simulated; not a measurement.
{"formula": "Ni(H2PO4)2·2H2O", "space_group": "P2_1/c", "property": "band gap and magnetic moments under pressure", "method": {"name": "r²SCAN+U+rVV10 (U = 2.4 eV on Ni), from cells of slightly less and more volume with the shape and atoms relaxed, at 0 K", "program": "dft", "known_error": "In our tests of r²SCAN on nine mostly stiff crystals without moments, the gap's dE/d ln V was on average 1.0 eV from the measured one and its dE/dP 7 meV per GPa, though a soft crystal's error per GPa can be many times that, and those tests say nothing of a magnet's slopes."}, "notes": ["Its molecules, chains or layers are only weakly bound to one another, so the modulus, and any slope per GPa, is rough.", "The remaining notes are on the crystal's structure and ground state.", "In our tests on oxides of divalent Mn or Ni, the gap in r²SCAN with a U was mostly too narrow, by up to 1.8 eV.", "r²SCAN+U+rVV10 can choose the wrong magnetic order, or give one to a crystal that really has none."], "values": {"gap_slope_with_pressure_meV_per_GPa": 33.0, "gap_slope_with_log_volume_eV": -1.68, "least_direct_gap_slope_with_log_volume_eV": -1.69, "log_moment_slope_with_log_volume": -0.02, "hydrostatic_bulk_modulus_GPa": 51.1}, "structure": {"cell": {"a": 5.211, "b": 9.792, "c": 8.569, "beta": 124.29}, "sites": [["Ni", "2a", 0, 0, 0], ["H", "4e", 0.1199, 0.2209, 0.5095], ["H", "4e", 0.4126, 0.5755, 0.3393], ["H", "4e", 0.4244, 0.0487, 0.7323], ["H", "4e", 0.4641, 0.611, 0.1017], ["P", "4e", 0.0986, 0.7156, 0.8387], ["O", "4e", 0.0127, 0.1678, 0.8578], ["O", "4e", 0.1325, 0.6306, 0.3631], ["O", "4e", 0.1393, 0.1651, 0.6154], ["O", "4e", 0.4167, 0.6431, 0.9777], ["O", "4e", 0.462, 0.0363, 0.2047]], "relaxed_in": "r²SCAN+U+rVV10 (U = 2.4 eV on Ni)", "starting_structure": "a calculated one from the Materials Project"}, "ground_state": {"method": "r²SCAN+U+rVV10", "program": "dft", "energy_above_hull_meV_per_atom": 0, "band_gap_eV": 4.79, "magnetic_order": "antiferromagnetic"}, "notes_on_the_results": {"notes": ["With 2% less and more volume (steps of 0.02 in ln V), and the shape and atoms relaxed, in the same magnetic order, the pressure changes by +1.09 and −0.96 GPa, which is a bulk modulus of 51.1 GPa. Each 1% of volume changes a by 0.47%, b by 0.11% and c by 0.19%, and the angles too.", "The r²SCAN+U+rVV10 gap changes by +33 meV when squeezed and by −34 meV when stretched, so dE/d ln V is −1.68 eV and dE/dP is 33.0 meV per GPa.", "The least direct gap changes by +33 meV when squeezed and by −35 meV when stretched, so its dE/d ln V is −1.69 eV and its dE/dP is 33.1 meV per GPa.", "The integral of the spin density's size, which is 0.10 μB per atom, changes by +0.03% when squeezed and by −0.03% when stretched, so d ln m/d ln V is −0.02."]}, "run_times": {"this_property": ["r²SCAN+U+rVV10 relaxation in a fixed cell, 9 runs (42 atoms, 108 k-points, spin-polarised): from 63 s (4 steps) to 2.3 min (8 steps) on 16 vCPUs (AMD EPYC), summing to 14 min.", "r²SCAN+U+rVV10 single point with band energies, 3 runs (42 atoms, 108 k-points, bands at 47 k-points, spin-polarised): 39 to 49 s each on 16 vCPUs (AMD EPYC), summing to 2.2 min.", "Together these used 4.3 vCPU-hours."]}}